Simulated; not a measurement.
{"formula": "La4AlSnO", "space_group": "Cmcm", "property": "relaxed structure and formation energy", "method": {"name": "r²SCAN", "program": "dft", "known_error": "On alloys and other crystals with few anions or none in our tests, it missed measured formation enthalpies by 0.05 eV per atom and volumes by 1.5% on average. Its competing phases and elements may have used any of our builds. Put on one zero, their energies agreed within 0.13 meV per atom in nine of ten, but about one magnetic run in fifty ended in another state."}, "notes": ["The values with spin–orbit coupling rest on a further run, with no atom moved and the spins started along c. All the others leave it out.", "The hull is built from a list of measured and predicted phases of these elements, in the same method. Most of those were relaxed by a learned potential and then loosely by DFT, which in a few left the potential's cell as it was.", "The states at the Fermi level are averaged over about 0.1 eV.", "A label such as La1 counts that element's sites, in the structure's order.", "Our list of phases has no other structure of this formula, so none was compared."], "caution": "Some of these results are doubtful; see the notes after them.", "structure": {"cell": {"a": 6.862, "b": 17.553, "c": 6.857}, "sites": [["La", "4c", 0, 0.0624, 0.25], ["La", "4c", 0, 0.4213, 0.25], ["La", "8d", 0.25, 0.25, 0], ["Al", "4c", 0, 0.8824, 0.25], ["Sn", "4c", 0, 0.6111, 0.25], ["O", "4c", 0, 0.2723, 0.25]], "relaxed_in": "r²SCAN", "before_relaxation": {"source": "a calculated one from the Alexandria database", "space_group": "Cmcm", "cell": {"a": 6.852, "b": 17.574, "c": 6.845}, "sites": [["La", "4c", 0, 0.0615, 0.25], ["La", "4c", 0, 0.421, 0.25], ["La", "8d", 0.25, 0.25, 0], ["Al", "4c", 0, 0.882, 0.25], ["Sn", "4c", 0, 0.6104, 0.25], ["O", "4c", 0, 0.2745, 0.25]]}}, "values": {"formation_energy_eV_per_atom": -1.271, "energy_above_hull_meV_per_atom": 83, "cohesive_energy_eV_per_atom": 4.9, "band_gap_eV": 0.0, "states_at_fermi_level_per_eV_per_atom": 0.73, "unenhanced_sommerfeld_coefficient_mJ_per_K2_per_mol_of_atoms": 1.71, "density_g_per_cm3": 5.77, "volume_Å3_per_atom": 29.5, "magnetic_order": "ferromagnetic", "kind_of_order_is_decided_in_this_method": false, "net_moment_μB_per_formula_unit": 0.59, "formation_energy_with_spin_orbit_eV_per_atom": -1.273, "band_gap_with_spin_orbit_eV": 0.0, "states_at_fermi_level_with_spin_orbit_per_eV_per_atom": 0.72, "dimensions_of_bonding": 3, "is_polar": false, "nearest_neighbours_Å": {"La–O": 2.46, "La–Al": 3.16, "La–Sn": 3.33}, "neighbours": {"La1": "3 Al (1 at 3.16 and 2 at 3.56 Å), 2 Sn at 3.54 Å and 6 La (2 at 4.07 and 4 at 4.09 Å)", "La2": "1 O at 2.61 Å, 3 Sn (1 at 3.33 and 2 at 3.48 Å), 2 Al at 3.50 Å and 4 La at 3.86 Å", "La3": "2 O at 2.46 Å (180° apart), 2 Al at 3.36 Å, 6 La (4 at 3.43 and 2 at 3.86 Å) and 2 Sn at 3.44 Å", "Al": "9 La at 3.16 to 3.56 Å", "Sn": "9 La at 3.33 to 3.54 Å", "O": "5 La (4 at 2.46 and 1 at 2.61 Å) [OLa₅ square pyramid]"}, "lowest_mixture_of_other_formulas": [{"formula": "La3AlO", "space_group": "Pm-3m", "share_of_atoms": 0.476, "formation_energy_eV_per_atom": -1.459, "structure_is_from": "the Materials Project"}, {"formula": "La5Sn3O", "space_group": "I4/mcm", "share_of_atoms": 0.429, "formation_energy_eV_per_atom": -1.433, "structure_is_by_analogy": true}, {"formula": "LaAl", "space_group": "Cmcm", "share_of_atoms": 0.095, "formation_energy_eV_per_atom": -0.466, "structure_is_from": "the Materials Project"}], "energy_above_that_mixture_meV_per_atom": 83}, "notes_on_the_results": {"notes": ["DFT reaches this structure both by itself and after a learned potential has taken the relaxation's first steps. No distortion of lower symmetry was looked for, except any that an order of spins or orbitals brings, so the crystal may be unstable against one.", "The formation energy is relative to double hcp La, fcc Al, grey Sn and O₂ molecules.", "The magnetic order is undecided, since a rougher run with opposed spins, which are slight within the atomic spheres, ended near or below parallel spins and wasn't followed up. DFT often gives a metal weak moments that the real one lacks, so this one's may not be real."]}, "run_times": {"relaxation_and_ground_state": ["The learned potential PET-MAD, first guess at the structure, which DFT may not use (14 atoms): 18 s on 4 vCPUs (Intel Xeon).", "r²SCAN single point, 3 runs (14 atoms): from 31 s (120 k-points, light settings) to 45 s (24 k-points, spin-polarised) on 4 vCPUs (Intel Xeon), summing to 1.9 min.", "r²SCAN single point, 10 runs: from 8 s (14 atoms, 200 k-points) to 67 s (28 atoms, 72 k-points, spin-polarised, light settings) on 16 vCPUs, summing to 5.5 min.", "r²SCAN relaxation, 3 runs (14 atoms): from 15 s (120 k-points, 6 steps) to 84 s (120 k-points, spin-polarised, 6 steps) on 16 vCPUs, summing to 2.2 min.", "r²SCAN single point with band energies (14 atoms, 200 k-points, bands at 110 k-points, spin-polarised): 41 s on 16 vCPUs (AMD EPYC).", "r²SCAN single point with density of states (14 atoms, 75 k-points, 600-point k-mesh for the density of states, spin-polarised): 27 s on 16 vCPUs (AMD EPYC).", "r²SCAN+SOC single point with density of states (14 atoms, 75 k-points, 600-point k-mesh for the density of states): 94 s on 16 vCPUs (AMD EPYC).", "Together these used 2.9 vCPU-hours."]}}